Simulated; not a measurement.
{"film": "amorphous ZnSnO₃", "guest": "Na", "method": "Plane-wave PAW DFT in our DFT code, at Γ, in fixed periodic cells with one added atom of the guest. Many starts were proposed by a learned potential, and r²SCAN found every structure here, with a cutoff of 330 eV, coarse grids and a held total spin. Energies are single points at those structures, with a free spin and the program's search for lower electronic states, in r²SCAN, r²SCAN+rVV10 and PBEsol at 570 eV, and in HSE06 and DD-PBE0 at 510 eV. (The cutoffs are smooth, and the program's warnings quote their upper ends, 10% higher.) Another method may prefer another site, spin or path than r²SCAN's. DD-PBE0 is PBE0 with 1/ε∞ of exact exchange, here 0.24. A full shell with a wide gap was tested for a magnetic state only in r²SCAN. There is no spin–orbit coupling, and no thermal or zero-point term. A cell's highest filled and lowest empty Kohn–Sham levels are given where they lie at the guest, shifted for its images, which can put them outside the gap.", "cells": "The film is modelled by 6 periodic cells, with no surface, which were chosen from 8 for a low energy and a wide gap. First the learned potential PET-MAD-S 1.6 quenched them from the melt at a median rate of about 60 K/ps, with springs to keep hot anions from pairing. r²SCAN, in an earlier build of our DFT code, then aged each by keeping whichever of over 100 local disturbances lowered it, and r²SCAN+rVV10 relaxed it to zero stress. This record uses 2 of them.", "check_against_measurements": "We found no measured energy of solution or charge level to check these against. Ten ions' bonds in silica, two silicate glasses and As₂Se₃ were a mean of 3.7% from those in X-ray absorption, and mostly too long, which missed our mark of 3%. The measured ions have compensating charges nearby, which these lack, and six are in a glass of another composition.", "known_errors": "Cells scatter by a median 0.14 eV, and in 10 trials another seed's first search moved the stablest energy by a mean of 0.15 eV (each about 6% of a typical one), and at worst by 0.65 eV. In cells four times as large, 9 energies at charge +1 moved by a mean of 0.02 eV (about 1%), 16 at +2 by 0.10 eV (2%), and 10 at higher charges by 0.25 eV (5%), and at worst by 0.53 eV. About a tenth of charged sites have a potential that is centred away from the guest, and can be further off. VASP's r²SCAN, at the same structures, differed from 21 energies of solution by a mean of 0.04 eV (1.5%). A search twice as hard found a site over 0.1 eV lower for 16 of 81 charges, and ended that much higher for 3. Real films have rarer and deeper sites, and other defects, than a few small cells do, and their density may differ.", "film_alone": {"atoms_in_a_cell": {"O": 63, "Sn": 21, "Zn": 21}, "density_g_per_cm3": 6.42, "r²SCAN_permittivity_at_Γ_as_a_median_of_three_cells": {"static": 15.03, "optical": 4.12}, "gap_at_Γ_eV": {"r²SCAN": 1.27, "r²SCAN+rVV10": 1.23, "PBEsol": 0.72, "HSE06": 2.41, "DD-PBE0": 3.04}}, "definitions": "An energy of solution is that of moving one atom from its own crystal (bcc Na, relaxed in each semilocal method on a dense mesh), or from the vacuum, to the lowest site found in a cell. Any electrons go to or from the middle of that method's gap. A real contact sets another Fermi level, and each eV higher adds the charge × 1 eV, so a negative energy needn't mean that the metal dissolves. A charge is the whole cell's, and needn't be the guest's oxidation state. Its images are corrected by Kumagai and Oba's scheme. Charges from 0 to +1 were tried. A learned potential relaxed over 100 starts in a cell, in its voids and its bonds, and at each charge r²SCAN relaxed the lowest few and some others. The guest replaces no atom, so a slow reaction with the film could end lower. A charge has values only if r²SCAN leaves no loose electron, hole or spin in the film in at least half of the cells, though the film's own bonds may take up or give a pair of electrons. A level under 0 or over the gap lies in a band. Two of the film's atoms count as bonded up to 0.33 Å over their covalent radii's sum, unless both are Si, Ge, B or P and they share two or more N, O or C neighbours. A bond is listed as broken or made only if their distance also changes by over 0.5 Å, and a metal's contacts with metals, Si or Ge aren't listed.", "stablest_charge_at_mid-gap": {"r²SCAN": "+1", "r²SCAN+rVV10": "+1", "PBEsol": "+1", "HSE06": "+1", "DD-PBE0": "+1"}, "its_mean_energy_of_solution_eV": {"from_its_crystal": {"r²SCAN": -2.84, "r²SCAN+rVV10": -2.99, "PBEsol": -2.76}, "from_the_free_atom": {"r²SCAN": -3.92, "r²SCAN+rVV10": -4.12, "PBEsol": -3.92, "HSE06": -3.96, "DD-PBE0": -3.98}}, "references'_moments_μB": {"the_free_atom": 1.0}, "methods_agree_on": {"the_sign_from_its_crystal": true, "the_sign_from_the_free_atom": true}, "by_charge": {"+1": {"mean_from_its_crystal_eV": {"r²SCAN": -2.84, "r²SCAN+rVV10": -2.99, "PBEsol": -2.76}, "mean_from_the_free_atom_eV": {"r²SCAN": -3.92, "r²SCAN+rVV10": -4.12, "PBEsol": -3.92, "HSE06": -3.96, "DD-PBE0": -3.98}, "r²SCAN_lowest_sites": {"cell 1": {"from_its_crystal_eV": -2.53, "charge_correction_in_that_eV": 0.13, "film's_bonds_changed": "none", "neighbours_Å": "O 2.13, O 2.15, O 2.26, O 2.31, O 2.37, O 2.44", "guest's_Bader_charge_e": 0.86, "cell's_moment_μB": 0, "atoms_within_3.6_Å_of_the_guest_xyz": "O -1.85 0.27 1.03; O 1.83 0.97 0.60; O 1.13 -1.15 -1.58; O -0.46 -2.14 0.73; O -0.71 1.87 -1.26; O -1.70 -0.77 -1.56; Sn -2.41 -1.61 0.14; Sn 2.74 0.00 -0.98; Sn -1.87 2.24 0.46; O 2.46 -1.52 0.61; Sn 1.07 -2.89 -0.29; O 0.48 -0.41 3.09; Sn 2.30 0.04 2.39; Sn -0.33 -1.48 -2.96; O -0.18 3.22 1.25; Sn -2.39 0.99 -2.39; Zn 1.74 2.84 1.18; O 2.20 1.44 -2.38; Zn -0.44 -2.24 2.74"}, "cell 2": {"from_its_crystal_eV": -3.16, "charge_correction_in_that_eV": 0.1, "film's_bonds_changed": "none", "neighbours_Å": "O 2.29, O 2.39, O 2.46, O 2.48, O 2.54, O 2.60, O 2.71, Zn 2.76", "guest's_Bader_charge_e": 0.88, "cell's_moment_μB": 0, "atoms_within_3.6_Å_of_the_guest_xyz": "O -0.07 2.27 -0.29; O -1.98 -0.50 1.23; O 1.08 -1.64 1.48; O 0.89 1.08 2.05; O -1.11 -2.23 -0.48; O 2.47 0.60 -0.54; O -2.15 0.44 -1.58; Zn -0.77 -2.18 1.52; Sn 1.81 2.25 0.68; O 0.88 0.99 -2.69; Sn -2.83 -1.18 -0.53; O 1.94 -2.09 -1.45; Zn 0.05 -2.57 -1.99; Zn -0.95 0.20 -3.16; Sn 2.40 -0.29 -2.42; Sn 1.52 -0.45 3.22"}}}}, "charges_with_no_value": {"0": "In r²SCAN an electron lies in the film, away from the guest, in most or all of the cells."}, "run_times": ["the guest's starting places, by geometry alone, 2 runs: 9 s each on 4 vCPUs (Intel Xeon).", "relaxations with a learned potential, and not DFT, 8 runs (106 atoms): 6 to 22 s each on one shared H100.", "relaxations at each charge, in r²SCAN at the searches' cutoff, in our DFT code, 2 runs (106 atoms): 251 to 295 s each on 8 vCPUs (AMD EPYC).", "single points in r²SCAN, then r²SCAN+rVV10, then PBEsol, with the search for lower states, in our DFT code, 4 runs (105 to 106 atoms): 123 to 160 s each on 8 vCPUs (AMD EPYC).", "single points in HSE06, then DD-PBE0, with the search for lower states, in our DFT code, 2 runs (105 atoms): 32 to 37 s each on one H200.", "single points in HSE06, then DD-PBE0, with the search for lower states, in our DFT code, 2 runs (106 atoms): 29 to 39 s each on one H100.", "relaxations of the film with the guest taken out, in r²SCAN at the searches' cutoff, in our DFT code, 2 runs (105 atoms): 91 to 102 s each on 4 vCPUs (Intel Xeon).", "the free atom in r²SCAN, in our DFT code (1 atoms): 24 s on 8 vCPUs (AMD EPYC).", "the free atom in r²SCAN+rVV10, in our DFT code (1 atoms): 30 s on 8 vCPUs (AMD EPYC).", "the free atom in PBEsol, in our DFT code (1 atoms): 10 s on 8 vCPUs (AMD EPYC).", "the free atom in HSE06, in our DFT code (1 atoms): 23 s on 8 vCPUs (AMD EPYC).", "the free atom in DD-PBE0, in our DFT code (1 atoms): 26 s on 8 vCPUs (AMD EPYC).", "the guest's own crystal, relaxed in r²SCAN, in our DFT code (1 atoms): 10 s on 8 vCPUs (AMD EPYC).", "the guest's own crystal, relaxed in r²SCAN+rVV10, in our DFT code (1 atoms): 10 s on 8 vCPUs (AMD EPYC).", "the guest's own crystal, relaxed in PBEsol, in our DFT code (1 atoms): 8 s on 8 vCPUs (AMD EPYC)."]}